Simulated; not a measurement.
{"formula": "C21H15NO8", "space_group": "P1", "property": "electric field gradients and quadrupole couplings", "method": {"name": "r²SCAN+rVV10", "program": "dft", "known_error": "In our tests on 74 crystals, 83 quadrupole couplings of various elements lay typically 10% from the measured ones, and within 25% four times in five, though small ones can be far off."}, "notes": ["The gradients are for atoms at rest. Vzz is the tensor's principal value of largest size. A coupling is the size of eQVzz/h, for the isotope's tabulated quadrupole moment Q (Stone, IAEA, INDC(NDS)-0833, 2021). A site's number counts its element's sites in the structure's order.", "Our tests had no ²H, and no ¹⁴N in a molecule. Where water or a CH₃, NH₃ or NH₄ group turns, a measured coupling is an average, and can be far smaller.", "The remaining notes are on the crystal's structure and ground state.", "In a crystal of molecules, the gap in r²SCAN+rVV10 was typically 35 to 45% narrower than by G₀W₀ in our tests."], "caution": "Some of these results are doubtful; see the notes after them.", "structure": {"cell": {"a": 6.656, "b": 6.994, "c": 9.662, "alpha": 87.09, "beta": 71.1, "gamma": 87.93}, "sites": [["C", "1a", 0, 0, 0], ["C", "1a", 0.0073, 0.0813, 0.3799], ["C", "1a", 0.064, 0.9926, 0.1338], ["C", "1a", 0.0991, 0.4896, 0.718], ["C", "1a", 0.1011, 0.4843, 0.5724], ["C", "1a", 0.1753, 0.9631, 0.3914], ["C", "1a", 0.2042, 0.9544, 0.5407], ["C", "1a", 0.2334, 0.8768, 0.1428], ["C", "1a", 0.27, 0.3979, 0.7646], ["C", "1a", 0.2811, 0.4171, 0.9062], ["C", "1a", 0.2948, 0.8603, 0.268], ["C", "1a", 0.425, 0.2802, 0.6714], ["C", "1a", 0.4334, 0.3181, 0.9501], ["C", "1a", 0.4861, 0.7304, 0.2528], ["C", "1a", 0.572, 0.1819, 0.7212], ["C", "1a", 0.7584, 0.6571, 0.7782], ["C", "1a", 0.7728, 0.2372, 0.2518], ["C", "1a", 0.7604, 0.6477, 0.6346], ["C", "1a", 0.9254, 0.5784, 0.8197], ["C", "1a", 0.9504, 0.0994, 0.254], ["C", "1a", 0.9331, 0.5621, 0.5315], ["H", "1a", 0.104, 0.9715, 0.7886], ["H", "1a", 0.1699, 0.5064, 0.9845], ["H", "1a", 0.2343, 0.4195, 0.4899], ["H", "1a", 0.3222, 0.7951, 0.0498], ["H", "1a", 0.4318, 0.2587, 0.5602], ["H", "1a", 0.449, 0.3285, 0.0575], ["H", "1a", 0.4953, 0.8196, 0.4429], ["H", "1a", 0.6259, 0.7243, 0.8595], ["H", "1a", 0.6897, 0.0831, 0.6568], ["H", "1a", 0.6862, 0.1294, 0.8949], ["H", "1a", 0.6281, 0.7069, 0.6038], ["H", "1a", 0.7169, 0.4815, 0.1665], ["H", "1a", 0.9166, 0.584, 0.933], ["H", "1a", 0.9218, 0.1638, 0.4733], ["H", "1a", 0.9353, 0.5572, 0.4189], ["O", "1a", 0.0554, 0.016, 0.6463], ["O", "1a", 0.1495, 0.9497, 0.8814], ["O", "1a", 0.3762, 0.8881, 0.5561], ["O", "1a", 0.5433, 0.6221, 0.148], ["O", "1a", 0.5892, 0.735, 0.3438], ["O", "1a", 0.5897, 0.2124, 0.328], ["O", "1a", 0.8181, 0.0494, 0.0065], ["O", "1a", 0.8412, 0.3897, 0.1658], ["N", "1a", 0.5733, 0.202, 0.858]], "relaxed_in": "r²SCAN+rVV10", "starting_structure": "a measured one from the Crystallography Open Database"}, "values": {"sites": {"C1": {"Vzz_1e21_V_per_m2": 3.61, "asymmetry": 0.69}, "C2": {"Vzz_1e21_V_per_m2": 3.11, "asymmetry": 0.16}, "C3": {"Vzz_1e21_V_per_m2": 2.21, "asymmetry": 0.53}, "C4": {"Vzz_1e21_V_per_m2": 2.27, "asymmetry": 0.62}, "C5": {"Vzz_1e21_V_per_m2": 3.05, "asymmetry": 0.16}, "C6": {"Vzz_1e21_V_per_m2": 2.7, "asymmetry": 0.38}, "C7": {"Vzz_1e21_V_per_m2": 3.5, "asymmetry": 0.26}, "C8": {"Vzz_1e21_V_per_m2": 3.59, "asymmetry": 0.12}, "C9": {"Vzz_1e21_V_per_m2": 3.98, "asymmetry": 0.13}, "C10": {"Vzz_1e21_V_per_m2": 2.79, "asymmetry": 0.18}, "C11": {"Vzz_1e21_V_per_m2": 2.21, "asymmetry": 0.52}, "C12": {"Vzz_1e21_V_per_m2": 3.09, "asymmetry": 0.29}, "C13": {"Vzz_1e21_V_per_m2": -3.27, "asymmetry": 0.78}, "C14": {"Vzz_1e21_V_per_m2": 3.62, "asymmetry": 0.36}, "C15": {"Vzz_1e21_V_per_m2": -3.43, "asymmetry": 0.79}, "C16": {"Vzz_1e21_V_per_m2": 3.05, "asymmetry": 0.13}, "C17": {"Vzz_1e21_V_per_m2": 3.54, "asymmetry": 0.71}, "C18": {"Vzz_1e21_V_per_m2": 3.57, "asymmetry": 0.03}, "C19": {"Vzz_1e21_V_per_m2": 3.14, "asymmetry": 0.15}, "C20": {"Vzz_1e21_V_per_m2": 2.93, "asymmetry": 0.33}, "C21": {"Vzz_1e21_V_per_m2": 3.05, "asymmetry": 0.09}, "H1": {"Vzz_1e21_V_per_m2": 1.7, "asymmetry": 0.17, "isotope": "2H", "quadrupole_coupling_size_MHz": 0.118, "highest_NQR_line_MHz": 0.093}, "H2": {"Vzz_1e21_V_per_m2": 2.91, "asymmetry": 0.08, "isotope": "2H", "quadrupole_coupling_size_MHz": 0.201, "highest_NQR_line_MHz": 0.155}, "H3": {"Vzz_1e21_V_per_m2": 2.82, "asymmetry": 0.07, "isotope": "2H", "quadrupole_coupling_size_MHz": 0.195, "highest_NQR_line_MHz": 0.15}, "H4": {"Vzz_1e21_V_per_m2": 2.87, "asymmetry": 0.03, "isotope": "2H", "quadrupole_coupling_size_MHz": 0.198, "highest_NQR_line_MHz": 0.15}, "H5": {"Vzz_1e21_V_per_m2": 2.8, "asymmetry": 0.07, "isotope": "2H", "quadrupole_coupling_size_MHz": 0.193, "highest_NQR_line_MHz": 0.148}, "H6": {"Vzz_1e21_V_per_m2": 2.77, "asymmetry": 0.08, "isotope": "2H", "quadrupole_coupling_size_MHz": 0.192, "highest_NQR_line_MHz": 0.148}, "H7": {"Vzz_1e21_V_per_m2": 0.53, "asymmetry": 0.87, "isotope": "2H", "quadrupole_coupling_size_MHz": 0.037, "highest_NQR_line_MHz": 0.036}, "H8": {"Vzz_1e21_V_per_m2": 2.91, "asymmetry": 0.04, "isotope": "2H", "quadrupole_coupling_size_MHz": 0.201, "highest_NQR_line_MHz": 0.153}, "H9": {"Vzz_1e21_V_per_m2": 2.78, "asymmetry": 0.08, "isotope": "2H", "quadrupole_coupling_size_MHz": 0.192, "highest_NQR_line_MHz": 0.148}, "H10": {"Vzz_1e21_V_per_m2": 2.4, "asymmetry": 0.16, "isotope": "2H", "quadrupole_coupling_size_MHz": 0.166, "highest_NQR_line_MHz": 0.131}, "H11": {"Vzz_1e21_V_per_m2": 2.88, "asymmetry": 0.04, "isotope": "2H", "quadrupole_coupling_size_MHz": 0.199, "highest_NQR_line_MHz": 0.151}, "H12": {"Vzz_1e21_V_per_m2": 1.94, "asymmetry": 0.14, "isotope": "2H", "quadrupole_coupling_size_MHz": 0.134, "highest_NQR_line_MHz": 0.105}, "H13": {"Vzz_1e21_V_per_m2": 2.93, "asymmetry": 0.07, "isotope": "2H", "quadrupole_coupling_size_MHz": 0.202, "highest_NQR_line_MHz": 0.155}, "H14": {"Vzz_1e21_V_per_m2": 2.87, "asymmetry": 0.04, "isotope": "2H", "quadrupole_coupling_size_MHz": 0.198, "highest_NQR_line_MHz": 0.151}, "H15": {"Vzz_1e21_V_per_m2": 2.83, "asymmetry": 0.05, "isotope": "2H", "quadrupole_coupling_size_MHz": 0.196, "highest_NQR_line_MHz": 0.149}, "O1": {"Vzz_1e21_V_per_m2": -11.9, "asymmetry": 0.6, "isotope": "17O", "quadrupole_coupling_size_MHz": 7.34, "highest_NQR_line_MHz": 2.07}, "O2": {"Vzz_1e21_V_per_m2": 12.1, "asymmetry": 0.17, "isotope": "17O", "quadrupole_coupling_size_MHz": 7.51, "highest_NQR_line_MHz": 2.24}, "O3": {"Vzz_1e21_V_per_m2": 10.4, "asymmetry": 0.86, "isotope": "17O", "quadrupole_coupling_size_MHz": 6.42, "highest_NQR_line_MHz": 1.74}, "O4": {"Vzz_1e21_V_per_m2": -12.3, "asymmetry": 0.52, "isotope": "17O", "quadrupole_coupling_size_MHz": 7.59, "highest_NQR_line_MHz": 2.17}, "O5": {"Vzz_1e21_V_per_m2": 10.6, "asymmetry": 0.62, "isotope": "17O", "quadrupole_coupling_size_MHz": 6.55, "highest_NQR_line_MHz": 1.84}, "O6": {"Vzz_1e21_V_per_m2": -14.6, "asymmetry": 0.07, "isotope": "17O", "quadrupole_coupling_size_MHz": 9.02, "highest_NQR_line_MHz": 2.7}, "O7": {"Vzz_1e21_V_per_m2": -13.8, "asymmetry": 0.3, "isotope": "17O", "quadrupole_coupling_size_MHz": 8.54, "highest_NQR_line_MHz": 2.52}, "O8": {"Vzz_1e21_V_per_m2": 12.2, "asymmetry": 0.18, "isotope": "17O", "quadrupole_coupling_size_MHz": 7.57, "highest_NQR_line_MHz": 2.26}, "N": {"Vzz_1e21_V_per_m2": 2.14, "asymmetry": 0.08, "Vzz_axis": "at 89° to the line to its nearest atom, an H", "isotope": "14N", "quadrupole_coupling_size_MHz": 1.06, "highest_NQR_line_MHz": 0.812}}}, "ground_state": {"method": "r²SCAN+rVV10", "program": "dft", "energy_above_hull_meV_per_atom": 198, "magnetic_order": "none"}, "notes_on_the_results": {"notes": ["By Löwdin's projections, N's p orbital along the axis of Vzz holds 1.19 electrons, and the two across it 1.36 each on average. These counts move charge from anions to cations, so they compare only between sites with like neighbours, and to about 0.03 electron. In our tests an imbalance of under 0.2 electron followed the gradient poorly.", "Where the asymmetry is near 1, Vzz's sign and axis say little.", "The remaining notes are on the crystal's structure and ground state.", "Its volume ends 7% smaller than in the measured structure from which it began. The calculation leaves out thermal and zero-point expansion."]}, "run_times": {"this_property": ["r²SCAN+rVV10 single point with electric field gradients (45 atoms, 112 k-points): 41 s on 16 vCPUs (AMD EPYC).", "r²SCAN+rVV10 single point (45 atoms, 112 k-points): 60 s on 16 vCPUs (AMD EPYC).", "Together these used 27 vCPU-minutes."]}}